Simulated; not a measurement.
{"conductor": "CoSi (B20)", "space_group": "P2_13 (198)", "shape": "a free-standing (100) film with both faces ending in Co and Si that, as cut, lies 0.87 Å above the next layer, of Co and Si", "atoms_in_the_bare_cut's_repeat": "Co22Si22", "nominal_thickness_nm_at_r²SCAN's_lattice": 2.41, "series": ["The (100) films of CoSi (B20) with both faces ending in Co and Si that, as cut, lies 0.87 Å above the next layer, of Co and Si"], "about": "The ballistic conductance counts the channels that are open along the current, with the atoms at rest. It's the most that this perfect periodic structure could pass, with ideal contacts, and isn't a resistivity: a real line conducts far less once it's longer than a mean free path, and roughness can scatter its surface's states most.", "method": "Plane-wave PAW DFT in VASP, in r²SCAN, PBEsol, RPBE and PBEsol+SOC, at 450 eV, with the datasets Si and Co, about 15 Å of vacuum and no dipole correction. The structure is r²SCAN's, and in PBEsol and RPBE it's scaled evenly to that method's own bulk volume, without being relaxed again. PBEsol+SOC adds spin–orbit coupling to PBEsol's converged potential, without further self-consistency. The self-consistent run, which gives the work function, has a Gaussian smearing of 0.06 eV, and k-points that span 60 Å or more. In its fixed potential we took the bands and their slopes at 196 k-points in r²SCAN. Our own script then continued each level linearly across its cell of that mesh, found the chemical potential at 300 K, and averaged the number of open channels over the electrons' energies. The bulk's values are calculated likewise, along the same direction. The nominal thickness is that of a layer that holds the conductor's atoms at the bulk's mean volume for an atom. The excess energy is at 0 K, over as much of the bulk crystal as its atoms make. 1 fΩ m² is 10⁻¹⁵ Ω m², and one quantum is 77.5 µS.", "structure_found_by": "It's a flat cut through the crystal. It keeps r²SCAN's bulk lattice along its plane, in the shortest repeat. PBEsol relaxed all its atoms, both as cut and from a shaken start with no symmetry. The shaken one ended no lower, to within 12 meV, so r²SCAN then relaxed the other. Longer repeats and other packings weren't searched, so it needn't be the lowest form, and a real film might reconstruct or break up. r²SCAN's relaxation has 0.1 eV of smearing, and k-points that span 40 Å or more. With those it also tried a start with parallel moments and one with mixed signs. The cell is 0.146 eV lower with moments, so it was relaxed again with them, and the other methods start from those. Each method's final run also started from larger moments, whose state is taken, with no further relaxation, if it's over 3 meV lower. Another magnetic order may be lower still.", "tests": "Our sums gave free electrons' exact conductance within 1% in one, two and three dimensions, but they can miscount at a node or a small gap, usually upwards, unless the mesh there is very fine. Several metals' bulk conductances are within about 1% of those that a second code, our DFT code, gave by another method, and CoSi's and CuAl2's within 3%. A finer mesh moved most tested bulks' by at most about 1%. In seven films, of Cu, Ru, Mo, NiAl, MoP, CoSi and NbAs, a cutoff of 600 eV, 5 Å more vacuum, denser k-points or a finer mesh for the bands moved r²SCAN's conductance by at most 1.1%, its excess energy by 0.4% and its work function by 0.03 eV (0.7%). ", "lab_check": "The conductance hasn't been checked against measurements. The work functions missed our check, on 24 clean faces of ten elements, in films of 1.5 nm or more, against Derry, Kern and Worth's recommended values (as arXiv:1902.07811 quotes them). On average r²SCAN's were 0.28 eV (5.9%) off, PBEsol's 0.20 eV (4.2%) and RPBE's 0.41 eV (8.7%), mostly too low, where our mark was 5%. Their changes between faces were 38 to 43% off, against a mark of 35%, though about 89% had the right sign.", "doubts": ["Some of these results are doubtful; see the notes after them."], "results": {"r²SCAN": {"ballistic_conductance_along": {"[010]": {"in_quanta_of_2e2_over_h_per_nm_of_width": 4.66, "per_area_of_the_cross_section_per_fOhm_m2": 0.15, "the_bulk's_per_fOhm_m2": 0.0657, "over_the_bulk's": 2.28, "quanta_with_the_chemical_potential_shifted_by_eV": {"-0.2": 7.22, "-0.1": 4.2, "+0.1": 5.86, "+0.2": 5.9}, "percent_in_the_up_spin": 59, "conductivity_over_the_bulk's_if_all_states_had_one_lifetime": 2.9}, "[001]": {"in_quanta_of_2e2_over_h_per_nm_of_width": 3.81, "per_area_of_the_cross_section_per_fOhm_m2": 0.123, "the_bulk's_per_fOhm_m2": 0.0657, "over_the_bulk's": 1.86, "quanta_with_the_chemical_potential_shifted_by_eV": {"-0.2": 6.04, "-0.1": 4.09, "+0.1": 4.21, "+0.2": 4.81}, "percent_in_the_up_spin": 45, "conductivity_over_the_bulk's_if_all_states_had_one_lifetime": 1.85}}, "density_of_states_at_the_chemical_potential_per_eV_and_atom_of_the_conductor": 0.209, "the_bulk's_density_of_states": 0.141, "work_function_eV": 4.52, "excess_energy_eV_per_atom": 0.111, "excess_energy_per_nominal_surface_J_m2": 2.04, "moments_in_the_atoms'_spheres_muB": {"least": -0.17, "most": 0.84, "sum": 3.22}}, "PBEsol": {"lengths_scaled_by": 1.0007, "ballistic_conductance_along": {"[010]": {"in_quanta_of_2e2_over_h_per_nm_of_width": 6.34, "per_area_of_the_cross_section_per_fOhm_m2": 0.203, "the_bulk's_per_fOhm_m2": 0.0757, "over_the_bulk's": 2.69, "quanta_with_the_chemical_potential_shifted_by_eV": {"-0.2": 8.0, "-0.1": 5.44, "+0.1": 5.75, "+0.2": 6.02}, "conductivity_over_the_bulk's_if_all_states_had_one_lifetime": 2.26}, "[001]": {"in_quanta_of_2e2_over_h_per_nm_of_width": 5.5, "per_area_of_the_cross_section_per_fOhm_m2": 0.177, "the_bulk's_per_fOhm_m2": 0.0757, "over_the_bulk's": 2.34, "quanta_with_the_chemical_potential_shifted_by_eV": {"-0.2": 7.8, "-0.1": 5.36, "+0.1": 5.88, "+0.2": 5.17}, "conductivity_over_the_bulk's_if_all_states_had_one_lifetime": 1.93}}, "density_of_states_at_the_chemical_potential_per_eV_and_atom_of_the_conductor": 0.379, "the_bulk's_density_of_states": 0.159, "work_function_eV": 4.61, "excess_energy_eV_per_atom": 0.125, "excess_energy_per_nominal_surface_J_m2": 2.3, "moments_in_the_atoms'_spheres_muB": "none"}, "RPBE": {"lengths_scaled_by": 1.0161, "ballistic_conductance_along": {"[010]": {"in_quanta_of_2e2_over_h_per_nm_of_width": 5.46, "per_area_of_the_cross_section_per_fOhm_m2": 0.173, "the_bulk's_per_fOhm_m2": 0.0754, "over_the_bulk's": 2.29, "quanta_with_the_chemical_potential_shifted_by_eV": {"-0.2": 8.76, "-0.1": 6.27, "+0.1": 5.72, "+0.2": 6.06}, "percent_in_the_up_spin": 58, "conductivity_over_the_bulk's_if_all_states_had_one_lifetime": 2.0}, "[001]": {"in_quanta_of_2e2_over_h_per_nm_of_width": 4.87, "per_area_of_the_cross_section_per_fOhm_m2": 0.154, "the_bulk's_per_fOhm_m2": 0.0754, "over_the_bulk's": 2.04, "quanta_with_the_chemical_potential_shifted_by_eV": {"-0.2": 7.85, "-0.1": 5.87, "+0.1": 5.44, "+0.2": 5.59}, "percent_in_the_up_spin": 59, "conductivity_over_the_bulk's_if_all_states_had_one_lifetime": 1.7}}, "density_of_states_at_the_chemical_potential_per_eV_and_atom_of_the_conductor": 0.374, "the_bulk's_density_of_states": 0.172, "work_function_eV": 4.44, "excess_energy_eV_per_atom": 0.099, "excess_energy_per_nominal_surface_J_m2": 1.76, "moments_in_the_atoms'_spheres_muB": {"least": -0.02, "most": 0.25, "sum": 1.04}}, "PBEsol+SOC": {"lengths_scaled_by": 1.0007, "ballistic_conductance_along": {"[010]": {"in_quanta_of_2e2_over_h_per_nm_of_width": 6.27, "per_area_of_the_cross_section_per_fOhm_m2": 0.202, "the_bulk's_per_fOhm_m2": 0.0743, "over_the_bulk's": 2.71, "quanta_with_the_chemical_potential_shifted_by_eV": {"-0.2": 7.81, "-0.1": 5.36, "+0.1": 5.7, "+0.2": 5.99}, "conductivity_over_the_bulk's_if_all_states_had_one_lifetime": 2.27}, "[001]": {"in_quanta_of_2e2_over_h_per_nm_of_width": 5.42, "per_area_of_the_cross_section_per_fOhm_m2": 0.174, "the_bulk's_per_fOhm_m2": 0.0743, "over_the_bulk's": 2.34, "quanta_with_the_chemical_potential_shifted_by_eV": {"-0.2": 7.64, "-0.1": 5.26, "+0.1": 5.84, "+0.2": 5.16}, "conductivity_over_the_bulk's_if_all_states_had_one_lifetime": 1.94}}, "density_of_states_at_the_chemical_potential_per_eV_and_atom_of_the_conductor": 0.378, "the_bulk's_density_of_states": 0.158}}, "agreement_on_the_conductance_per_area": {"[010]": {"range_across_methods_as_percent_of_their_mean": 29, "it_is": "above the bulk's in every method"}, "[001]": {"range_across_methods_as_percent_of_their_mean": 35, "it_is": "above the bulk's in every method"}}, "inside_the_film": {"about": "In r²SCAN. The shares of the conductance along [010] weigh each state by its projections on the atoms' spheres, which favour d orbitals.", "layers": 44, "spacings_of_the_top_layers_in_the_bulk_and_here_A": [[0.047, -0.024], [0.821, 0.607], [0.047, 0.271]], "percent_of_the_conductance_by_layer_from_the_top": [["Co", 5.8], ["Si", 1.1], ["Si", 1.2], ["Co", 9.8], ["Co", 5.2], ["Si", 0.4], ["Si", 0.5], ["Co", 5.5], ["Co", 5.0], ["Si", 0.3], ["Si", 0.2], ["Co", 3.8], ["Co", 2.5], ["Si", 0.1], ["Si", 0.1], ["Co", 2.3], ["Co", 2.2], ["Si", 0.1], ["Si", 0.1], ["Co", 1.7], ["Co", 2.1], ["Si", 0.1], ["Si", 0.1], ["Co", 2.1], ["Co", 1.7], ["Si", 0.1], ["Si", 0.1], ["Co", 2.2], ["Co", 2.3], ["Si", 0.1], ["Si", 0.1], ["Co", 2.5], ["Co", 3.8], ["Si", 0.2], ["Si", 0.3], ["Co", 5.0], ["Co", 5.5], ["Si", 0.5], ["Si", 0.4], ["Co", 5.2], ["Co", 9.8], ["Si", 1.2], ["Si", 1.1], ["Co", 5.8]], "surface_states": {"about": "States with over three quarters of their weight within 5 Å of the outermost atoms. We haven't tested which of them are topological.", "percent_of_the_conductance": 55, "percent_of_the_atoms_that_lie_there": 45}}, "structure_in_r²SCAN": {"repeat_A": [[4.3833, 0.0, 0.0], [0.0, 4.3833, 0.0]], "currents'_directions": {"[010]": [1.0, 0.0, 0.0], "[001]": [0.0, 1.0, 0.0]}, "atoms_A": [["Co", 5.043, 4.98, 7.58], ["Si", 5.873, 2.798, 7.556], ["Si", 7.237, 5.052, 8.163], ["Co", 3.718, 2.814, 8.434], ["Co", 5.957, 3.75, 9.697], ["Si", 5.068, 5.895, 9.713], ["Si", 3.704, 3.719, 10.53], ["Co", 7.192, 5.959, 10.588], ["Co", 5.03, 5.034, 11.861], ["Si", 5.894, 2.89, 11.93], ["Si", 7.268, 5.079, 12.738], ["Co", 3.751, 2.84, 12.779], ["Co", 5.939, 3.755, 14.062], ["Si", 5.069, 5.899, 14.111], ["Si", 3.7, 3.704, 14.93], ["Co", 7.215, 5.943, 14.974], ["Co", 5.024, 5.027, 16.252], ["Si", 5.891, 2.881, 16.301], ["Si", 7.261, 5.072, 17.12], ["Co", 3.744, 2.835, 17.165], ["Co", 5.936, 3.748, 18.444], ["Si", 5.069, 5.893, 18.49], ["Si", 3.698, 3.702, 19.31], ["Co", 7.214, 5.94, 19.356], ["Co", 5.022, 5.026, 20.635], ["Si", 5.889, 2.881, 20.68], ["Si", 7.259, 5.073, 21.499], ["Co", 3.742, 2.835, 21.548], ["Co", 5.934, 3.751, 22.826], ["Si", 5.066, 5.895, 22.87], ["Si", 3.698, 3.707, 23.689], ["Co", 7.211, 5.946, 23.738], ["Co", 5.015, 5.032, 25.021], ["Si", 5.881, 2.887, 25.062], ["Si", 7.256, 5.082, 25.87], ["Co", 3.737, 2.842, 25.939], ["Co", 5.958, 3.768, 27.212], ["Si", 5.062, 5.91, 27.27], ["Si", 3.698, 3.703, 28.087], ["Co", 7.193, 5.942, 28.103], ["Co", 5.048, 5.006, 29.366], ["Si", 5.913, 2.86, 29.637], ["Si", 7.277, 4.989, 30.244], ["Co", 3.724, 2.788, 30.22]], "their_moments_muB": [0.84, -0.03, -0.01, 0.24, 0.44, -0.01, -0.01, 0.27, 0.05, 0.0, 0.0, -0.17, -0.02, 0.0, 0.0, 0.01, 0.01, 0.0, 0.0, -0.01, 0.01, 0.0, 0.0, 0.01, -0.01, 0.0, 0.0, 0.01, 0.01, 0.0, 0.0, -0.02, -0.17, 0.0, 0.0, 0.05, 0.27, -0.01, -0.01, 0.44, 0.24, -0.01, -0.03, 0.84]}, "notes_on_the_results": {"doubts": ["It has moments in r²SCAN, unlike the bulk in these runs. r²SCAN tends to overestimate a metal's moments, so they may be too large or spurious.", "The methods differ by over half on the largest moment, which is part of their spread."]}, "run_times": ["r²SCAN relaxation of a bulk crystal, in VASP, 2 runs (8 atoms): 38 to 70 s each on 16 vCPUs (AMD EPYC).", "r²SCAN bands of a bulk crystal, in VASP (8 atoms): 986 s on 32 vCPUs (Intel Xeon).", "PBEsol relaxation of a bulk crystal, in VASP, 2 runs (8 atoms): 15 to 37 s each on 16 vCPUs (AMD EPYC).", "PBEsol bands of a bulk crystal, in VASP (8 atoms): 560 s on 32 vCPUs (AMD EPYC).", "RPBE relaxation of a bulk crystal, in VASP, 2 runs (8 atoms): 25 to 71 s each on 16 vCPUs (AMD EPYC).", "RPBE bands of a bulk crystal, in VASP (8 atoms): 476 s on 32 vCPUs (Intel Xeon).", "PBEsol bands with spin–orbit coupling of a bulk crystal, in VASP (8 atoms): 2,521 s on 32 vCPUs (AMD EPYC).", "PBEsol relaxation of a film, in VASP, 2 runs (44 atoms): 999 to 2,563 s each on 32 vCPUs (AMD EPYC).", "r²SCAN relaxation of a film, in VASP, 2 runs (44 atoms): 1,250 to 3,565 s each on 32 vCPUs (AMD EPYC, Intel Xeon).", "r²SCAN single point of a film, in VASP, 3 runs (44 atoms): 6,791 to 12,350 s each on 32 vCPUs (AMD EPYC, Intel Xeon).", "r²SCAN relaxation of a film, in VASP, which ended unfinished (44 atoms): 7,030 s on 32 vCPUs (AMD EPYC).", "r²SCAN bands of a film, in VASP (44 atoms): 15,612 s on 32 vCPUs (AMD EPYC).", "r²SCAN single point of a bulk crystal, in VASP (8 atoms): 175 s on 16 vCPUs (AMD EPYC).", "PBEsol bands of a film, in VASP (44 atoms): 7,149 s on 32 vCPUs (Intel Xeon).", "PBEsol single point of a film, in VASP (44 atoms): 2,814 s on 32 vCPUs (AMD EPYC).", "PBEsol single point of a bulk crystal, in VASP (8 atoms): 135 s on 16 vCPUs (Intel Xeon).", "RPBE bands of a film, in VASP (44 atoms): 8,086 s on 32 vCPUs (Intel Xeon).", "RPBE single point of a film, in VASP (44 atoms): 2,501 s on 32 vCPUs (Intel Xeon).", "RPBE single point of a bulk crystal, in VASP (8 atoms): 84 s on 16 vCPUs (AMD EPYC).", "PBEsol bands with spin–orbit coupling of a film, in VASP (44 atoms): 13,117 s on 32 vCPUs (Intel Xeon)."]}